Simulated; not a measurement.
{"formula": "Y3Fe5O12", "space_group": "Ia-3d", "property": "the elastic constants, and the bulk, shear and Young's moduli", "method": {"name": "small strains, starting from the crystal as relaxed in rev-vdW-DF2", "program": "VASP 6.6.1", "run_in": "rev-vdW-DF2", "as_run": ["VASP strained the relaxed crystal, in rev-vdW-DF2."], "in_general": "The cell is strained slightly along each independent direction, its atoms are relaxed, and the elastic constants are read from the stresses, in the ground state's own method and magnetic order. The moduli are Hill's means for a dense polycrystal at 0 K. They say how a perfect crystal gives at first, and nothing of when it yields or breaks. Our DFT code, VASP or ABINIT gives the forces and stresses, and our own scripts fit the constants to them. Outside our DFT code they also relax the atoms, and they correct VASP's stress for its cutoff."}, "notes": ["VASP strained the relaxed crystal, in rev-vdW-DF2."], "structure": {"cell": {"a": 12.331}, "sites": [["Y", "24c", 0.125, 0, 0.25], ["Fe", "16a", 0, 0, 0], ["Fe", "24d", 0.375, 0, 0.25], ["O", "96h", 0.0275, 0.0571, 0.6502]], "relaxed_in": "rev-vdW-DF2", "starting_structure": "a measured one from the Crystallography Open Database"}, "values": {"bulk_modulus_in_GPa": null, "shear_modulus_in_GPa": null, "Young's_modulus_in_GPa": null}, "notes_on_the_results": {"notes": ["Stiffness: no result. A strained cell's calculation didn't finish."]}, "run_times": {"this_calculation": ["VASP, rev-vdW-DF2 single point (80 atoms, 4×4×4 k-mesh, spin-polarised): 94 min on 32 vCPUs (AMD EPYC).", "The learned potential PET-OMat, finite-difference Hessian to precondition DFT's relaxation (80 atoms): 25 s on 4 vCPUs (AMD EPYC).", "VASP, rev-vdW-DF2 relaxation in a fixed cell for the elastic constants, unfinished (80 atoms, 4×4×4 k-mesh, spin-polarised): 10 h on 32 vCPUs (AMD EPYC).", "Together these used 370 vCPU-hours."]}}